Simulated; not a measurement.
{"formula": "BaCaPd2P2", "space_group": "P-3m1", "property": "optical response and colour of a metal", "method": {"name": "r²SCAN", "program": "dft", "known_error": "In our tests on 21 metals, its reflectance near 633 nm missed the measured one by 4 percentage points in the median, but by 19 to 28 in copper, TiN and AuAl₂, and in an earlier test by 38 in VN."}, "notes": ["The spectrum is that of independent particles, without local fields or spin–orbit coupling. The free electrons' damping isn't calculated, but taken as 0.1 eV. The transitions between bands are smeared by 0.1 eV, and their lifetimes, which would smooth peaks and dips, are left out.", "A reflectance is a flat surface's at normal incidence, and the colour is that of its mirror reflection in daylight. They and ε are means over polarisations. The film is free-standing and has that mean ε, and the sunlight is AM1.5G. The sphere is far smaller than the wavelength, and a value for a range is a mean over photon energy. The dip is the lowest clear local minimum from 390 to 750 nm, and its place is only rough.", "The lowest plasmon is taken as the first energy at which ε₁ rises through zero with an ε₂ under 2, or under 5 if that zero is sharp. The strongest peak of energy loss can lie far higher."], "values": {"unscreened_plasma_energy_of_free_electrons_eV": 4.76, "least_unscreened_plasma_energy_over_polarisations_eV": 1.3, "polarisation_of_plasmon_and_onset": "across c", "lowest_plasmon_eV": 3.34, "interband_onset_eV": null, "width_of_clear_window_above_plasmon_eV": 0.0, "reflectance_percent": {"450 nm": 41, "550 nm": 39, "633 nm": 50, "650 nm": 51}, "permittivity_at_633_nm": {"ε1": -0.28, "ε2": 6.5}, "dip_in_reflectance": {"wavelength_nm": 510, "reflectance_percent": 31}, "interband_ε2": {"0.5 eV": 2.6, "0.75 eV": 9.2, "1 eV": 21, "1.25 eV": 9.9, "1.5 eV": 6.5, "2 eV": 6.2, "3 eV": 4.8, "5 eV": 6.9}, "plasmonic_quality_−ε1/ε2_at_633_nm": 0.04, "colour_CIELAB": {"L*": 70, "a*": 14, "b*": 1, "C*": 14}, "sunlight_absorbed_by_an_opaque_piece_percent": 48, "daylight_through_a_10_nm_film_percent": 55, "width_of_hyperbolic_range_eV": 0.79, "absorption_of_a_small_sphere_in_water_um2_per_um3": {"400 to 700 nm": 31, "700 to 1350 nm": 5.5}, "mean_interband_ε2_from_800_to_2500_nm": 11}, "structure": {"cell": {"a": 4.138, "c": 8.922}, "sites": [["Ba", "1a", 0, 0, 0], ["Ca", "1b", 0, 0, 0.5], ["Pd", "2d", "1/3", "2/3", 0.273], ["P", "2d", "1/3", "2/3", 0.7301]], "relaxed_in": "r²SCAN", "starting_structure": "a calculated one from the Alexandria database"}, "ground_state": {"method": "r²SCAN", "program": "dft", "energy_above_hull_meV_per_atom": 29, "magnetic_order": "none"}, "notes_on_the_results": {"notes": ["The free electrons' plasma energy is 4.76 eV (5.8 across c and 1.3 along c). The plasmon is given for light polarised across c, where the crystal conducts best. That polarisation's ε₁ first rises through zero at 2.39 eV, but with an ε₂ of 5.1 that is too damped to count as a plasmon. The lowest zero that is sharp, or has little loss, is the plasmon at 3.34 eV. By axis, the lowest plasmons are: 3.34 eV (a zero at 2.39 eV is too damped) across c and none under 8 eV (a zero at 0.42 eV is too damped) along c.", "Up to 8 eV, the mean ε₂ of the transitions between bands has local peaks of 21 at 1.0 eV, 8.5 at 2.7 eV and 7.0 at 4.6 eV. For light polarised across c, the ε₂ of the transitions between bands is already over 1 at 0.3 eV, the lowest energy that is looked at, so no onset is given. It is over 1 at the plasmon, so no clear window, in which it would stay under 1, opens there.", "At 633 nm, by axis, ε is −5.3 + 6.2i across c and 9.8 + 7.3i along c. Depending on the polarisation, it reflects 59% across c and 33% along c, a contrast of 26 points.", "Between 0.5 and 5 eV, a small sphere of it in water absorbs with its most prominent peak at 3.12 eV, where its cross-section for each volume is 59 μm² per μm³ and ε is −2.0 + 3.3i for the polarisation that absorbs most. The sphere's plasmon needs ε₁ near −3.5 and a small ε₂.", "From 1.07 eV to 1.86 eV the crystal is hyperbolic: ε₁ is negative for one polarisation and positive for another, and in both larger in size than ε₂. The loss matters least at 1.40 eV, where ε is −17 + 10i across c and 11 + 4.3i along c. Its lower end is set by the negative ε₁, and just beyond it ε is −29 + 29i across c. Its upper end is set by the negative ε₁, and just beyond it ε is −6.2 + 6.3i across c. The next widest such range is from 0.48 to 0.77 eV."]}, "run_times": {"this_property": ["r²SCAN single point with independent-particle optics (6 atoms, 540 k-points, 92 bands, k·p interpolation between the k-points): 50 s on 4 vCPUs (AMD EPYC)."]}}